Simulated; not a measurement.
{"subject": "A step of wet etching: the Si–Br bond of SiH₃–Br, attacked in water by water, helped by HF, with 3 further water molecules", "context": "The molecule can be a dissolved product of etching. The etchant is met in dilute HF. Clusters and etchants are crossed systematically, so this needn't be a workable etch, and one step's rate isn't a film's etch rate.", "cluster_smiles": "[SiH3:1][Br:2]", "etchant_smiles": "[OH2:3].F", "numbered_atoms": "1 is the centre, 2 leaves it, and 3 or an atom like it attacks. Protons on N, O, S and halogens are free to move, so the names are of the starting forms.", "total_charge": 0, "method": {"search": "A learned potential (OrbMol-v2), with a correction for the solvent that we fitted to DFT, searched at random for the complexes, intermediates and saddles, with protons passing directly or by way of the other molecules. It kept only paths on which the named etchant breaks the named bond, though a water may bind the centre too, and which leave the cluster's other bonds whole. So an attack by another of the molecules, on another bond or on a capping group may be faster. Most of that search ran on a quicker network that we taught to copy the potential, which then refined the lowest. All structures are closed shells, so no path by way of radicals, or of the solid's own electrons and holes, was searched.", "structures_and_vibrations": "B3LYP-D4 in PySCF, in a C-PCM continuum of water with SMD's radii (but at least 2 Å for metals), then converged the lowest candidates, followed each saddle downhill to both its ends by relaxations in short steps, and gave the vibrations, by differences of its forces. Its basis is def2-SVP on H to F, and def2-TZVP on heavier atoms without the main groups' f functions, with diffuse functions on N, chalcogens and halogens. Every structure, vibration and energy here is from DFT or beyond. ", "energies": "Final energies are single points by PySCF, in the def2-TZVPD basis with density fitting, in SMD's continuum of water at 25 °C, with SMD18's radii for Br and I and at least 2 Å for each metal. Elements past Kr have def2's scalar-relativistic core potentials, and there is no other relativity, no spin–orbit coupling and no counterpoise correction. The second continuum is C-PCM, with 1.2 times the van der Waals radii (1.32 Å for H, and at least 2.4 Å for metals) and no surface tensions. The values in a vacuum are on the same structures. There most ions with two or more negative charges don't bind their last electrons, which only the basis holds in. CCSD(T) is a composite estimate of its basis limit in a vacuum, with ωB97M-V's solvation energy added: Hartree–Fock in quadruple zeta, MP2's correlation extrapolated from triple and quadruple zeta (both by PySCF), and Psi4's DLPNO-CCSD(T) less its local MP2 in triple zeta, with its normal cut-offs, but for a tight one on pairs and looser ones on triples. The bases are jun-cc-pV(n+d)Z for H, B to F and Al to Cl, cc-pwCVnZ for the d block, and aug-cc-pwCVnZ less its highest diffuse shell for the heavier p block, with core potentials from Cu on. The d block's outer cores and the heavier p block's d shells are correlated, and other cores are frozen. On 14 small reactions of ours, the local approximation was 0.014 eV (0.6% of their mean size) from canonical CCSD(T) on average, and at most 0.04 eV (3%), and bound every complex a little too weakly.", "charges_and_bond_orders": "Charges, Wiberg's bond orders (both in intrinsic atomic orbitals) and frontier levels are ωB97M-V's in SMD. Atoms are numbered by their lines in that point's own structure, and angles are in degrees.", "free_energies": "A free energy adds to each method's energy the zero-point and thermal terms of a rigid rotor and harmonic oscillator, with Grimme's free-rotor entropy for soft modes, at 1 mol/L. Each state is the lowest arrangement that was found for it, with no symmetry number or entropy of conformers, so values are for one bond. Changes of conformer and of hydrogen bonds, the moves of protons away from an intermediate's centre or within the reactants' and products' complexes, and a metal's uptake of water are all taken to be fast.", "barriers_and_rates": "The barrier is the largest rise in free energy along the path, from the separate reactants, their complex, or any intermediate that is reached before that rise's top. B3LYP-D4, with estimated thermal terms, judges which minima off the path are so reached. But where such a minimum seemed deep enough to raise the barrier, and its way in lay within about 30 kJ/mol of that top, ωB97M-V at 25 °C settles it for all methods. Every method's barrier is along the path that is lowest by ωB97M-V, which needn't be its own lowest. Rates are Eyring's, with no tunnelling or recrossing. The continuum is that of pure water at 25 °C at every temperature, which is a rough stand-in for a hot or concentrated bath, and its own entropy is counted in the energy. Bringing molecules together costs a gas's entropy here, so a barrier from the separate reactants probably grows too fast with temperature, by roughly 15 kJ/mol in 100 K, and these rates give no reliable activation energy. One sort of minimum off the path doesn't count towards the barrier: one with another of the molecules on its centre, if breaking the named bond from there was found to be clearly easier than returning to the path."}, "known_errors": "These calculations missed their check against measurements, in every method. On 31 measured rates of molecules in water, ωB97M-V's barriers are 13 kJ/mol (17%) off on average, which is over a hundredfold in rate. It orders 49 of 53 clearly different pairs of molecules' rates rightly, but its differences are about as far off as the measured ones are large. Against 19 etch rates of Si, Ge and their compounds, each taken as one site's barrier, it's 27 kJ/mol (30%) off, and orders only 16 of 21 clear pairs rightly, so it doesn't predict selectivities. Its 22 activation energies are 30 kJ/mol (51%) too low on average. No molecule tested an oxidation, fluoride's attack on Si, or any bond of Si or Ge but Si–O, and nothing tested HfO₂, ZrO₂, a low-k film or any III–V compound but AlN. Water's own path also runs in such a bath, so a barrier above water's doesn't mean that this etchant slows the step. In our own tests, three new searches in place of the one, with an earlier and less thorough way of following them up, moved 102 barriers by 4 kJ/mol (6%) on average, 13 of them by over 10, and by at most 26. Converging and vibrating the structures again in a triple-zeta basis on every atom moved 21 smaller cases' barriers by 1.2 kJ/mol (1.4%) on average, and by at most 4. The forces leave out the grid's response. Adding it, on a finer grid, moved 34 structures' free energies by 0.3 kJ/mol on average (0.4% of a typical barrier), and by at most 3.", "separate_reactants": {"about": "The zero of every level is the cluster alone at 1 mol/L, and the etchant together with its waters at 1 mol/L, each in the continuum.", "cluster": {"centre": "Si1", "centre's_charge": 0.74, "centre's_neighbours": [{"atoms": "Si1–Br2", "group": "Br, which leaves", "length_ang": 2.266, "bond_order": 0.91, "charge": -0.33, "hydrogen_bonds_accepted": 0}, {"atoms": "Si1–H3", "group": "H", "length_ang": 1.477, "bond_order": 0.93, "charge": -0.14, "angle_from_the_leaving_atom": 107}, {"atoms": "Si1–H4", "group": "H", "length_ang": 1.477, "bond_order": 0.93, "charge": -0.14, "angle_from_the_leaving_atom": 107}, {"atoms": "Si1–H5", "group": "H", "length_ang": 1.477, "bond_order": 0.93, "charge": -0.14, "angle_from_the_leaving_atom": 107}], "highest_filled_eV": -10.611, "lowest_empty_eV": 0.806}, "etchant_with_its_waters": {"molecules": "HF + 4 H₂O", "highest_filled_eV": -11.544, "imaginary_modes_counted_as_real_per_cm": ["13i"]}}, "mechanism": "associative: the centre takes a new group, and the bond breaks afterwards", "lowest_path_found": [{"point": "held point 1", "what": "No lower saddle was found for this part, in which Si1–O7 forms. In its place this is the structure relaxed with Si1–O7 held apart, from which DFT falls to the bonded side when it's let go.", "force_left_on_that_bond_eV_per_ang": 0.06, "free_energy_at_25_C_kJ_per_mol": {"ωB97M-V": 30.0, "PBE0-D3(BJ)": 29.5, "r²SCAN-D4": 29.3, "LC-ωPBE-D3(BJ)": 29.6, "CCSD(T)": 31.8, "ωB97M-V in C-PCM": 33.1}, "energy_without_thermal_terms_by_ωB97M-V_kJ_per_mol": -15.0, "centre": "Si1", "centre's_charge": 0.72, "centre's_neighbours": [{"atoms": "Si1–Br2", "group": "Br, which leaves", "length_ang": 2.273, "bond_order": 0.9, "charge": -0.33, "hydrogen_bonds_accepted": 0}, {"atoms": "Si1–O7", "group": "OH₂", "length_ang": 3.368, "bond_order": 0, "charge": -0.78, "hydrogen_bonds_accepted": 1, "angle_from_the_leaving_atom": 175}, {"atoms": "Si1–H8", "group": "H", "length_ang": 1.476, "bond_order": 0.93, "charge": -0.13, "angle_from_the_leaving_atom": 107}, {"atoms": "Si1–H9", "group": "H", "length_ang": 1.475, "bond_order": 0.93, "charge": -0.14, "angle_from_the_leaving_atom": 106}, {"atoms": "Si1–H10", "group": "H", "length_ang": 1.473, "bond_order": 0.93, "charge": -0.14, "angle_from_the_leaving_atom": 106}]}, {"point": "intermediate 1", "what": "an adduct", "molecules": "SiH₅OBr + HF + 3 H₂O", "free_energy_at_25_C_kJ_per_mol": {"ωB97M-V": 13.8, "PBE0-D3(BJ)": 14.3, "r²SCAN-D4": 11.6, "LC-ωPBE-D3(BJ)": 15.8, "CCSD(T)": 23.2, "ωB97M-V in C-PCM": 13.5}, "energy_without_thermal_terms_by_ωB97M-V_kJ_per_mol": -34.6, "centre": "Si1", "centre's_charge": 0.86, "centre's_neighbours": [{"atoms": "Si1–Br2", "group": "Br, which leaves", "length_ang": 2.712, "bond_order": 0.41, "charge": -0.65, "hydrogen_bonds_accepted": 1}, {"atoms": "Si1–O7", "group": "OH₂", "length_ang": 1.856, "bond_order": 0.44, "charge": -0.72, "hydrogen_bonds_accepted": 0, "angle_from_the_leaving_atom": 177}, {"atoms": "Si1–H8", "group": "H", "length_ang": 1.47, "bond_order": 0.93, "charge": -0.16, "angle_from_the_leaving_atom": 85}, {"atoms": "Si1–H9", "group": "H", "length_ang": 1.467, "bond_order": 0.93, "charge": -0.15, "angle_from_the_leaving_atom": 85}, {"atoms": "Si1–H10", "group": "H", "length_ang": 1.469, "bond_order": 0.94, "charge": -0.14, "angle_from_the_leaving_atom": 88}]}, {"point": "saddle 1", "what": "Between the two ends of its descents, Si1–Br2 breaks, H13 moves from F4 to O6 and H15 moves from O5 to O7.", "unstable_mode_per_cm": "388i", "that_mode_mostly_changes": ["O7–H15", "O5–H15"], "free_energy_at_25_C_kJ_per_mol": {"ωB97M-V": 17.3, "PBE0-D3(BJ)": 14.3, "r²SCAN-D4": 10.1, "LC-ωPBE-D3(BJ)": 17.9, "CCSD(T)": 30.2, "ωB97M-V in C-PCM": 19.0}, "energy_without_thermal_terms_by_ωB97M-V_kJ_per_mol": -26.8, "centre": "Si1", "centre's_charge": 0.92, "centre's_neighbours": [{"atoms": "Si1–Br2", "group": "Br, which leaves", "length_ang": 2.922, "bond_order": 0.29, "charge": -0.72, "hydrogen_bonds_accepted": 1}, {"atoms": "Si1–O5", "group": "OH₂", "length_ang": 1.783, "bond_order": 0.52, "charge": -0.76, "hydrogen_bonds_accepted": 0, "angle_from_the_leaving_atom": 177}, {"atoms": "Si1–H8", "group": "H", "length_ang": 1.471, "bond_order": 0.92, "charge": -0.16, "angle_from_the_leaving_atom": 81}, {"atoms": "Si1–H9", "group": "H", "length_ang": 1.469, "bond_order": 0.94, "charge": -0.15, "angle_from_the_leaving_atom": 81}, {"atoms": "Si1–H10", "group": "H", "length_ang": 1.468, "bond_order": 0.94, "charge": -0.15, "angle_from_the_leaving_atom": 81}], "other_changing_bonds": [{"atoms": "F4–H13", "length_ang": 1.069, "bond_order": 0.48}, {"atoms": "O5–H15", "length_ang": 1.171, "bond_order": 0.45}, {"atoms": "O6–H13", "length_ang": 1.302, "bond_order": 0.34}, {"atoms": "O7–H15", "length_ang": 1.245, "bond_order": 0.38}]}, {"point": "the products' complex", "molecules": "SiH₄O + Br⁻ + HF + H₃O⁺ + 2 H₂O", "free_energy_at_25_C_kJ_per_mol": {"ωB97M-V": -8.8, "PBE0-D3(BJ)": -12.2, "r²SCAN-D4": -18.3, "LC-ωPBE-D3(BJ)": -5.1, "CCSD(T)": -1.3, "ωB97M-V in C-PCM": -7.2}, "energy_without_thermal_terms_by_ωB97M-V_kJ_per_mol": -61.1, "centre": "Si1", "centre's_charge": 1.04, "centre's_neighbours": [{"atoms": "Si1–Br2", "group": "Br, which leaves", "length_ang": 4.365, "bond_order": 0, "charge": -0.74, "hydrogen_bonds_accepted": 3}, {"atoms": "Si1–O6", "group": "OH", "length_ang": 1.67, "bond_order": 0.72, "charge": -0.87, "hydrogen_bonds_accepted": 1}, {"atoms": "Si1–H8", "group": "H", "length_ang": 1.483, "bond_order": 0.91, "charge": -0.18}, {"atoms": "Si1–H9", "group": "H", "length_ang": 1.482, "bond_order": 0.92, "charge": -0.18}, {"atoms": "Si1–H10", "group": "H", "length_ang": 1.478, "bond_order": 0.94, "charge": -0.16}]}], "barrier": {"at_25_C_kJ_per_mol": {"ωB97M-V": 30.0, "PBE0-D3(BJ)": 29.5, "r²SCAN-D4": 29.3, "LC-ωPBE-D3(BJ)": 29.6, "CCSD(T)": 31.8, "ωB97M-V in C-PCM": 33.1}, "range_over_the_methods_kJ_per_mol": 3.8, "that_range_as_percent_of_ωB97M-V's_barrier": 13, "by_ωB97M-V_it_runs": "from the separate reactants to held point 1", "its_parts_by_ωB97M-V_kJ_per_mol": {"energy_in_a_vacuum": -14.6, "the_continuum": -0.3, "zero_point_energy": 2.3, "thermal_enthalpy": 3.1, "minus_T_times_entropy": 39.6}, "the_same_rise_by_the_structures'_B3LYP-D4_kJ_per_mol": 32.1}, "rates": [{"celsius": 25, "barrier_by_ωB97M-V_kJ_per_mol": 30.0, "log10_of_the_rate_per_second_with_1_mol_per_L_of_etchant": {"ωB97M-V": 7.5, "PBE0-D3(BJ)": 7.6, "r²SCAN-D4": 7.7, "LC-ωPBE-D3(BJ)": 7.6, "CCSD(T)": 7.2, "ωB97M-V in C-PCM": 7.0}, "log10_of_the_dilute_rate_constant_from_the_separate_reactants_by_ωB97M-V_L_per_mol_s": 7.5}, {"celsius": 80, "barrier_by_ωB97M-V_kJ_per_mol": 38.3, "log10_of_the_rate_per_second_with_1_mol_per_L_of_etchant": {"ωB97M-V": 7.2, "PBE0-D3(BJ)": 7.3, "r²SCAN-D4": 7.3, "LC-ωPBE-D3(BJ)": 7.3, "CCSD(T)": 6.9, "ωB97M-V in C-PCM": 6.8}}], "no_reactants'_complex": "By ωB97M-V at 25 °C, the lowest that was found lies above both the separate reactants and a saddle or held point that leads on from it, so it's left out, and the path starts from the separate reactants.", "another_path": {"mechanism": "associative: the centre takes a new group, and the bond breaks afterwards", "points": [{"point": "saddle 2", "what": "Between the two ends of its descents, Si1–F4 forms, H11 moves from O5 to O3 and H14 moves from F4 to O5.", "unstable_mode_per_cm": "36i", "that_mode_mostly_changes": ["Si1–F4", "O5–H14"], "free_energy_at_25_C_kJ_per_mol": {"ωB97M-V": 22.7, "PBE0-D3(BJ)": 22.8, "r²SCAN-D4": 18.8, "LC-ωPBE-D3(BJ)": 23.5, "CCSD(T)": 29.6, "ωB97M-V in C-PCM": 28.0}, "energy_without_thermal_terms_by_ωB97M-V_kJ_per_mol": -20.5, "centre": "Si1", "centre's_charge": 0.74, "centre's_neighbours": [{"atoms": "Si1–Br2", "group": "Br, which leaves", "length_ang": 2.311, "bond_order": 0.83, "charge": -0.38, "hydrogen_bonds_accepted": 0}, {"atoms": "Si1–F4", "group": "FH", "length_ang": 2.574, "bond_order": 0.09, "charge": -0.57, "hydrogen_bonds_accepted": 1, "angle_from_the_leaving_atom": 179}, {"atoms": "Si1–H8", "group": "H", "length_ang": 1.472, "bond_order": 0.93, "charge": -0.14, "angle_from_the_leaving_atom": 103}, {"atoms": "Si1–H9", "group": "H", "length_ang": 1.471, "bond_order": 0.93, "charge": -0.14, "angle_from_the_leaving_atom": 103}, {"atoms": "Si1–H10", "group": "H", "length_ang": 1.471, "bond_order": 0.93, "charge": -0.14, "angle_from_the_leaving_atom": 103}], "other_changing_bonds": [{"atoms": "F4–H14", "length_ang": 1.107, "bond_order": 0.44}, {"atoms": "O5–H14", "length_ang": 1.247, "bond_order": 0.38}]}, {"point": "intermediate 2", "what": "an adduct", "molecules": "SiH₃BrF⁻ + H₃O⁺ + 3 H₂O", "free_energy_at_25_C_kJ_per_mol": {"ωB97M-V": -10.9, "PBE0-D3(BJ)": -4.8, "r²SCAN-D4": -9.9, "LC-ωPBE-D3(BJ)": -2.4, "CCSD(T)": -3.0, "ωB97M-V in C-PCM": -8.7}, "energy_without_thermal_terms_by_ωB97M-V_kJ_per_mol": -60.5, "centre": "Si1", "centre's_charge": 0.96, "centre's_neighbours": [{"atoms": "Si1–Br2", "group": "Br, which leaves", "length_ang": 2.817, "bond_order": 0.36, "charge": -0.76, "hydrogen_bonds_accepted": 0}, {"atoms": "Si1–F4", "group": "F", "length_ang": 1.725, "bond_order": 0.45, "charge": -0.6, "hydrogen_bonds_accepted": 2, "angle_from_the_leaving_atom": 180}, {"atoms": "Si1–H8", "group": "H", "length_ang": 1.471, "bond_order": 0.92, "charge": -0.17, "angle_from_the_leaving_atom": 83}, {"atoms": "Si1–H9", "group": "H", "length_ang": 1.471, "bond_order": 0.92, "charge": -0.17, "angle_from_the_leaving_atom": 83}, {"atoms": "Si1–H10", "group": "H", "length_ang": 1.471, "bond_order": 0.92, "charge": -0.17, "angle_from_the_leaving_atom": 83}]}, {"point": "saddle 3", "what": "Between the two ends of its descents, Si1–O7 forms, Si1–F4 breaks and H13 moves from O7 to F4.", "unstable_mode_per_cm": "89i", "that_mode_mostly_changes": ["Si1–O7"], "free_energy_at_25_C_kJ_per_mol": {"ωB97M-V": 32.0, "PBE0-D3(BJ)": 35.0, "r²SCAN-D4": 33.6, "LC-ωPBE-D3(BJ)": 33.1, "CCSD(T)": 33.6, "ωB97M-V in C-PCM": 34.8}, "energy_without_thermal_terms_by_ωB97M-V_kJ_per_mol": -9.4, "centre": "Si1", "centre's_charge": 0.72, "centre's_neighbours": [{"atoms": "Si1–Br2", "group": "Br, which leaves", "length_ang": 2.28, "bond_order": 0.89, "charge": -0.34, "hydrogen_bonds_accepted": 0}, {"atoms": "Si1–O7", "group": "OH₂", "length_ang": 3.129, "bond_order": 0.04, "charge": -0.73, "hydrogen_bonds_accepted": 1, "angle_from_the_leaving_atom": 178}, {"atoms": "Si1–H8", "group": "H", "length_ang": 1.475, "bond_order": 0.93, "charge": -0.14, "angle_from_the_leaving_atom": 106}, {"atoms": "Si1–H9", "group": "H", "length_ang": 1.475, "bond_order": 0.93, "charge": -0.14, "angle_from_the_leaving_atom": 106}, {"atoms": "Si1–H10", "group": "H", "length_ang": 1.473, "bond_order": 0.94, "charge": -0.14, "angle_from_the_leaving_atom": 106}], "other_changing_bonds": [{"atoms": "F4–H13", "length_ang": 1.018, "bond_order": 0.54}, {"atoms": "O7–H13", "length_ang": 1.386, "bond_order": 0.27}], "other_imaginary_modes_counted_as_real_per_cm": ["55i"]}, "intermediate 1", "saddle 1", "the products' complex"], "barrier_at_25_C_kJ_per_mol": {"ωB97M-V": 42.8, "PBE0-D3(BJ)": 39.8, "r²SCAN-D4": 43.5, "LC-ωPBE-D3(BJ)": 35.5, "CCSD(T)": 36.6, "ωB97M-V in C-PCM": 43.5}}, "net_reaction": {"about": "That bond's reaction with the neutral reagent, between separate molecules in the continuum with no explicit water, each at 1 mol/L but for water, which is pure. Against eight measured equilibria, ωB97M-V's net reactions are 28 kJ/mol (109%) too favourable for the four in which HF replaces a borate's OH, and 6 (47%) off on average for the rest.", "smiles": "O + [SiH3]Br >> Br + O[SiH3]", "free_energy_at_25_C_kJ_per_mol": {"ωB97M-V": 4.6, "PBE0-D3(BJ)": 12.1, "r²SCAN-D4": 4.6, "LC-ωPBE-D3(BJ)": 7.1, "CCSD(T)": 6.7, "ωB97M-V in C-PCM": -2.0}, "energy_without_thermal_terms_by_ωB97M-V_kJ_per_mol": 18.6}, "other_saddles_or_held_points": {"about": "These are the structures' own B3LYP-D4 energies, with no thermal terms, above the separate reactants. None is on the paths above.", "list": [{"between": ["the reactants' complex", "the products' complex"], "is_a_saddle": true, "energy_kJ_per_mol": -6.6, "changing_bonds_ang": ["Si–Br 2.54", "Si–O 1.96", "O–H 1.20", "O–H 1.22"]}]}, "starts_in_the_search": 10131, "doubts": ["Some of these results are doubtful; see the notes after them."], "series": ["Si–Br, with H or SiH₃ on the centre, in which what changes is the number of SiH₃ groups on the centre", "SiH₃–Br with each etchant"], "structures_ang": {"the separate cluster": ["Si 0.066 -0.167 0.071", "Br -0.707 1.794 -0.762", "H 0.302 0.038 1.514", "H 1.316 -0.482 -0.648", "H -0.977 -1.184 -0.174"], "held point 1": ["Si -0.890 1.541 1.592", "Br -1.576 1.537 3.759", "O -1.464 -0.755 -1.615", "F 1.664 -2.081 0.666", "O 2.554 0.275 -0.420", "O -0.712 -2.314 0.394", "O 0.291 1.314 -1.554", "H -0.416 2.909 1.301", "H -2.066 1.177 0.780", "H 0.190 0.544 1.495", "H -0.846 0.023 -1.630", "H -2.344 -0.377 -1.468", "H 0.641 -2.170 0.561", "H 3.251 0.057 -1.058", "H 2.281 -0.586 -0.037", "H -1.180 -2.030 1.196", "H -1.031 -1.709 -0.342", "H 1.144 0.961 -1.196", "H 0.509 1.684 -2.422"], "intermediate 1": ["Si -0.496 0.829 -1.005", "Br -0.168 0.072 -3.588", "O 1.542 -2.189 -1.782", "F 0.946 -0.263 2.055", "O -2.994 1.642 1.763", "O 2.448 -1.350 0.577", "O -0.627 1.342 0.774", "H -1.074 -0.511 -0.830", "H 0.962 0.991 -1.011", "H -1.363 1.909 -1.496", "H 1.061 -1.557 -2.361", "H 0.934 -2.937 -1.674", "H 1.615 -0.748 1.374", "H -2.994 2.128 2.604", "H -3.428 0.797 1.964", "H 3.189 -0.757 0.370", "H 2.059 -1.623 -0.306", "H -1.553 1.441 1.194", "H -0.060 0.783 1.378"], "saddle 1": ["Si 0.066 1.321 1.297", "Br 0.824 3.476 -0.525", "O 1.667 0.920 -2.388", "F 0.118 -2.521 -0.663", "O -0.481 0.019 2.385", "O -0.376 -0.737 -2.144", "O -1.088 -2.189 1.619", "H 1.437 0.892 0.984", "H -0.078 2.460 2.214", "H -0.953 1.108 0.262", "H 1.455 1.741 -1.881", "H 1.781 1.216 -3.305", "H -0.095 -1.708 -1.323", "H -0.085 -0.047 3.271", "H -0.785 -1.049 2.014", "H -1.108 -0.212 -1.780", "H 0.397 -0.098 -2.241", "H -0.649 -2.351 0.736", "H -2.047 -2.243 1.467"], "the products' complex": ["Si -3.092 -0.532 0.320", "Br 0.883 -2.090 1.227", "O 2.181 -1.233 -1.662", "F 1.606 1.026 -2.206", "O 0.052 1.745 -0.266", "O -1.483 -0.322 -0.078", "O 1.449 1.143 1.763", "H -3.271 -0.503 1.792", "H -3.584 -1.824 -0.212", "H -3.805 0.599 -0.313", "H 3.144 -1.344 -1.590", "H 0.645 1.544 -1.049", "H 1.871 0.045 -1.964", "H 0.628 1.581 0.585", "H -0.644 1.002 -0.246", "H 1.815 -1.498 -0.779", "H -0.812 -0.946 0.307", "H 1.074 1.445 2.606", "H 1.343 0.162 1.766"], "saddle 2": ["Si 1.816 -1.444 -0.598", "Br 3.860 -2.044 0.300", "O -1.565 0.321 2.051", "F -0.446 -0.746 -1.606", "O -2.131 -1.164 -0.015", "O 0.313 2.089 1.212", "O -0.012 1.942 -1.503", "H 1.278 -2.721 -1.093", "H 2.182 -0.475 -1.643", "H 1.101 -0.877 0.555", "H -1.935 -0.600 0.807", "H -2.320 0.844 2.361", "H -0.160 0.980 -1.634", "H -1.239 -0.960 -0.863", "H -2.104 -2.092 0.270", "H 1.196 1.752 1.427", "H -0.879 0.986 1.770", "H 0.781 2.147 -2.021", "H 0.263 2.062 0.223"], "intermediate 2": ["Si 3.148 -0.639 -0.538", "Br 5.900 -1.227 -0.668", "O -3.907 1.121 -0.623", "F 1.464 -0.276 -0.453", "O -0.846 -1.739 0.070", "O -1.986 0.391 0.943", "O 0.056 1.898 0.557", "H 3.325 -0.397 -1.978", "H 3.609 0.393 0.404", "H 3.066 -2.030 -0.068", "H -4.773 1.070 -0.187", "H -3.988 0.553 -1.407", "H 0.682 1.232 0.205", "H -0.691 -2.420 0.744", "H 0.040 -1.379 -0.144", "H -1.603 -0.506 0.623", "H -2.747 0.662 0.319", "H 0.466 2.233 1.370", "H -1.215 1.060 0.831"], "saddle 3": ["Si -0.385 0.883 1.888", "Br -1.173 2.066 3.671", "O -2.534 -0.200 -1.746", "F -1.159 -2.130 -0.214", "O 3.137 -0.516 0.781", "O -0.193 1.236 -2.073", "O 0.778 -0.745 -0.518", "H 0.026 -0.428 2.423", "H 0.750 1.660 1.356", "H -1.506 0.789 0.937", "H -2.181 -0.957 -1.235", "H -2.885 -0.590 -2.561", "H -0.307 -1.579 -0.296", "H 3.019 -0.528 1.745", "H 3.745 -1.251 0.601", "H -0.292 2.092 -1.628", "H -1.083 0.811 -2.013", "H 1.647 -0.669 -0.048", "H 0.597 0.057 -1.070"]}, "notes_on_the_results": {"doubts": ["A side branch leads to intermediate 2, with another of the molecules bound to the centre. By our calculation of a like case, in which that molecule is the etchant, breaking the named bond from there, or one like it, is easier than returning to the path. That rival reaction may well be the main one, and the barrier leaves its branch out.", "Another path's highest level is nearly as low, and its barrier differs by over 10 kJ/mol. Which of the two is taken is uncertain.", "The highest point of the climb is held point 1, and no saddle, so the barrier is only a rough one."]}, "run_times": ["search by a learned potential (OrbMol-v2) plus a model of solvation, 2 runs (14 to 19 atoms): 386 to 1,002 s each on 16 vCPUs (AMD EPYC).", "convergence of saddles, with the descents to their ends, by B3LYP-D4 in C-PCM water, in PySCF, 7 runs (19 atoms): 246 to 498 s each on 8 vCPUs (AMD EPYC, Intel Xeon).", "relaxation of the lowest candidates by B3LYP-D4 in C-PCM water, in PySCF, 5 runs (19 atoms): 71 to 460 s each on 8 vCPUs (AMD EPYC).", "vibrations by B3LYP-D4 in C-PCM water, in PySCF, 8 runs (19 atoms): 189 to 427 s each on 16 vCPUs (AMD EPYC, Intel Xeon).", "def2-TZVPD single points in PySCF, in four functionals in SMD water, and in ωB97M-V also in C-PCM and a vacuum, 16 runs (2 to 19 atoms): 16 to 413 s each on 4 vCPUs (AMD EPYC, Intel Xeon).", "search by a learned potential (OrbMol-v2) plus a model of solvation, 4 runs (2 to 6 atoms): 10 to 18 s each on 4 vCPUs (AMD EPYC, Intel Xeon).", "relaxation of the lowest candidates by B3LYP-D4 in C-PCM water, in PySCF, 5 runs (2 to 14 atoms): 16 to 144 s each on 4 vCPUs (AMD EPYC).", "vibrations by B3LYP-D4 in C-PCM water, in PySCF, 5 runs (2 to 14 atoms): 7 to 233 s each on 4 vCPUs (AMD EPYC)."]}